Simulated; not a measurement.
{"subject": "Diffusion of one Mo adatom on Ta(110) with Ir in a quarter of its top layer", "series": ["Adatoms on Ta(110) with Ir in a quarter of its top layer, in which the adatom changes", "Mo adatoms on Ta(110), with a solute in a quarter of its top layer, in which the solute changes"], "substrate": "The cell has Ir₄Ta₆₀ and one adatom, in 11.41 × 11.41 Å at 109°, and is 22.5 Å high. It was cut from the bcc crystal (a = 3.294 Å in r²SCAN+rVV10), with close-packed rows along x, and its lowest 32 atoms are held. The added element's arrangement is a chosen model, p(2×2), and wasn't compared with others, such as mixed, clustered or misfitted ones. The clean slab was relaxed in each semilocal method, also from one random shake, which found nothing lower by over 0.02 eV. No other reconstruction was tried, whatever the real face does.", "method": {"r²SCAN+rVV10": "Plane-wave PAW in the DFT code, with a cutoff of 570 eV (the middle of a smooth one), 3 × 3 k-points centred on Γ, Gaussian smearing of 0.15 eV extrapolated to zero, and a dipole correction. Spin is collinear, with a free moment. Each site and saddle is converged to 0.03 eV/Å on DFT's own forces, and each saddle's DFT curvature along its path is negative or nearly zero, unless a doubt says otherwise. Forces had an SCF tolerance of 1e-6 eV an atom, which is looser than the default. Each energy had the default, and the program's search for lower electronic states.", "PBEsol": "Converged in the same way at its own lattice constant (-0.4%), with a cutoff of 420 eV. Its points began at r²SCAN+rVV10's, and it had no search of its own for other sites or paths.", "RPBE": "Converged in the same way at its own lattice constant (+1.4%), with a cutoff of 420 eV. Its points began at r²SCAN+rVV10's, and it had no search of its own for other sites or paths.", "search": "The learned potential PET-MAD-S v1.6.0 and then PET-OMAD-S v1.0.0, corrected to this case's 26 r²SCAN+rVV10 points, proposed the structures. From 13 unlike places it found 3 sites and traced 7 paths between sites, and 2 exchanges with one surface atom, of which DFT followed the lowest if it came within about 0.6 eV of the hops. Every energy here is DFT's, but which sites a saddle joins, and the stability of each point in other directions, rest on that corrected potential.", "left_out": "The energies have no zero-point or thermal part, and no spin–orbit coupling. The cell is neutral, and the surface has no defects but those named."}, "known_errors": ["No measurement on a strained, capped, alloyed or partly covered metal was compared. Against 87 measured barriers on flat faces, mostly of metals, r²SCAN+rVV10's median error is 26% (0.08 eV), more often too high than too low, which misses our mark of 20%. Between cases that share an adatom or a substrate and differ by over 0.1 eV, it has the right order in 169 of 186 pairs, with a mean error of 47% of the mean difference. The measurements have errors too, and those of different laboratories sometimes differ severalfold. On the 67 that all three have, the median errors are 25% in r²SCAN+rVV10, 26% in PBEsol and 19% in RPBE.", "Against 26 measured adsorption energies of metal atoms, nearly all on metals, r²SCAN+rVV10's median error is 26% (0.53 eV; always guessing the measured median gives 15%), and it binds too strongly in 21. That misses our mark of 10%.", "A harder search from other starts, begun on another potential, was made for 24 random cases of this sort. It changed none of 31 barriers by over 0.03 eV, and 2 more had a value in only one of the searches. Rearranged structures are only met by chance, and it met one over 0.1 eV below the usual search's lowest in 1 of those cases. In one its lowest site was 1.6 eV (20%) higher.", "In 15 random cases on flat metals, two more layers with a finer k-mesh and more vacuum changed barriers by a mean of 0.01 eV (2% of their mean size) and at most 0.03 eV, and adsorption energies by a mean of 0.04 eV (1% or less of their mean size) and at most 0.14 eV. In 1 case the larger cell gave no barrier. In one more the two cells' lowest sites were unlike structures, 2.8 eV apart.", "In 11 random cases on flat metals, a wider cell changed barriers by a mean of 0.01 eV (3% of their mean size) and at most 0.07 eV, and adsorption energies by a mean of 0.04 eV (1% of their mean size) and at most 0.11 eV. In one more the two cells' lowest sites were unlike structures, 1.1 eV apart."], "meanings": "An adsorption energy is from the clean slab and the free atom, and is negative where the atom binds. A barrier for hopping is the highest saddle on the lowest route that was found from the adatom's lowest site to a copy of it, less that site's energy. A structure counts as rearranged, and not as a site, if an atom of the slab has left its place, or if the adatom lies over 2 Å below where it would touch the slab from above (by covalent radii). In an exchange the adatom takes a surface atom's place, and that atom becomes the adatom. Its barrier also counts from the lowest site.", "energies_eV": {"barrier for hopping, in the easiest direction": {"r²SCAN+rVV10": 1.557, "PBEsol": 1.562, "RPBE": 1.45}, "barrier for exchange with a surface atom": {"r²SCAN+rVV10": 1.363, "PBEsol": 1.339, "RPBE": 1.176}, "adsorption energy": {"r²SCAN+rVV10": -4.884, "PBEsol": -5.889, "RPBE": -4.685}}, "agreement_between_methods": ["The barrier for hopping spans 0.112 eV among these 3 methods, or 7% of their mean size.", "The adsorption energy spans 1.204 eV among these 3 methods, or 23% of their mean size.", "Of the easiest hop and exchange, exchange is lower in r²SCAN+rVV10, PBEsol and RPBE.", "They agree on the sign of each energy that more than one of them gives."], "rates_per_second": {"about": "At 25, 100, 250 and 400 °C, for crossing one copy of that saddle from the site that its barrier counts from, by transition-state theory with no tunnelling or recrossing. Every method takes r²SCAN+rVV10's prefactors, which treat the adatom alone, on a held slab, as a quantum harmonic oscillator. The prefactors haven't been checked against measurements, and an error of 0.1 eV in a barrier changes a rate 49-fold at 25 °C and 5.6-fold at 400 °C.", "hopping, in the easiest direction": {"prefactor": "7.5e12, 7.4e12, 7.3e12, 7.2e12 (from vibrations of 4.0, 5.2 and 5.7 THz at the site, and 3.2 and 5.1 THz across the saddle)", "r²SCAN+rVV10": "3.6e-14, 6.9e-9, 7.3e-3, 1.6e1", "PBEsol": "3.0e-14, 5.9e-9, 6.5e-3, 1.5e1", "RPBE": "2.3e-12, 1.9e-7, 7.8e-2, 1.0e2", "fastest_over_slowest": "78, 33, 12, 6.9"}, "exchange with a surface atom": {"prefactor": "7.5e12, 7.4e12, 7.3e12, 7.2e12 (assumed to be that for hopping in the easiest direction, so these rates may be tenfold off or more)", "r²SCAN+rVV10": "6.8e-11, 2.9e-6, 5.4e-1, 4.5e2", "PBEsol": "1.7e-10, 6.1e-6, 9.2e-1, 6.8e2", "RPBE": "9.9e-8, 9.7e-4, 3.4e1, 1.1e4", "fastest_over_slowest": "1.4e3, 3.4e2, 63, 25"}}, "routes_in_r²SCAN+rVV10": {"barrier for hopping, in the easiest direction": "Routes of this height span the whole plane. On the corrected potential one of them has 3 moves, of 3.1, 0.5 and 2.4 Å, and advances by (-5.7, 0.0) Å.", "barrier for exchange with a surface atom": "On the corrected potential the Ir atom that is pushed out ends 3.2 Å from where the adatom was."}, "sites_and_saddles_in_r²SCAN+rVV10": {"lowest site": {"place": "a long bridge (the lattice's own site)", "nearest_neighbours_A": "1 Ir at 2.45, 1 Ta at 2.49, 2 Ta at 2.63", "height_over_the_clean_slab's_outermost_atom_A": 1.32, "most_displaced_atom_of_the_slab": "Ir, by 0.39 Å", "adatom's_Bader_charge_e": -0.3, "adatom's_Hirshfeld_moment_muB": 0.0, "change_in_the_work_function_eV": -0.26, "atoms_around_the_adatom_A": "Mo 0.00 0.00 0.00; Ir 1.13 1.60 -1.46; Ta -1.20 -1.70 -1.36; Ta 1.75 -1.49 -1.27; Ta -1.99 1.16 -1.27; Ta -0.03 -0.04 -3.39"}, "saddle of the hop": {"energy_over_the_lowest_site_eV": 1.557, "place": "a short bridge", "nearest_neighbours_A": "1 Ta at 2.40, 1 Ta at 2.45", "height_over_the_clean_slab's_outermost_atom_A": 1.87, "most_displaced_atom_of_the_slab": "Ta, by 0.11 Å", "adatom's_Bader_charge_e": -0.27, "adatom's_Hirshfeld_moment_muB": 1.41, "cell's_moment_muB": 1.29, "change_in_the_work_function_eV": -0.37, "adatom's_rough_share_of_the_motion_along_the_path": 0.91, "atoms_around_the_adatom_A": "Mo 0.00 0.00 0.00; Ta -1.42 0.12 -1.93; Ta 1.54 0.10 -1.90; Ta -0.38 -2.49 -1.79; Ir 0.48 2.80 -2.05; Ta -2.33 2.81 -1.83; Ir 2.51 -2.63 -2.06"}, "saddle of the exchange": {"energy_over_the_lowest_site_eV": 1.363, "nearest_neighbours_A": "1 Ta at 2.47, 1 Ir at 2.53, 2 Ta at 2.58, 1 Ta at 2.63", "height_over_the_clean_slab's_outermost_atom_A": 0.4, "most_displaced_atom_of_the_slab": "Ir, by 1.44 Å, with its neighbours 1 Ta at 2.51, 1 Mo at 2.53, 3 Ta at 2.55 Å", "adatom's_Bader_charge_e": -0.52, "adatom's_Hirshfeld_moment_muB": 0.0, "change_in_the_work_function_eV": 0.11, "adatom's_rough_share_of_the_motion_along_the_path": 0.33, "atoms_around_the_adatom_A": "Mo 0.00 0.00 0.00; Ta -1.42 -2.00 -0.30; Ir 1.46 2.07 0.01; Ta 1.55 -2.03 -0.35; Ta -2.43 0.79 -0.35; Ta -0.31 -0.44 -2.58; Ta 2.56 -0.32 -2.52; Ta -1.16 2.31 -2.52; Ta 1.71 2.42 -2.50; Ta 3.85 1.23 -0.31; Ta -0.13 4.04 -0.31; Ta 0.63 -3.08 -2.67; Ta -3.11 -0.43 -2.67"}, "end of the exchange": {"energy_over_the_lowest_site_eV": -0.004, "nearest_neighbours_A": "1 Ir at 2.46, 1 Ta at 2.69, 1 Ta at 2.75, 2 Ta at 2.84, 2 Ta at 2.92, 2 Ta at 3.16, 1 Ta at 3.20", "height_over_the_clean_slab's_outermost_atom_A": -0.09, "most_displaced_atom_of_the_slab": "Ir, by 2.49 Å, with its neighbours 1 Ta at 2.44, 1 Mo at 2.46, 2 Ta at 2.77 Å", "place": "in the place of the atom that it pushed out", "adatom's_Bader_charge_e": -0.36, "adatom's_Hirshfeld_moment_muB": 0.0, "change_in_the_work_function_eV": -0.11, "atoms_around_the_adatom_A": "Mo 0.00 0.00 0.00; Ir 1.00 1.41 1.75; Ta -0.91 -1.29 -2.17; Ta 1.00 1.41 -2.15; Ta -2.84 0.04 0.09; Ta 0.99 -2.66 0.09; Ta 2.91 0.16 0.18; Ta -0.81 2.80 0.18; Ta -1.85 1.42 -2.12; Ta 1.96 -1.27 -2.12; Ta -1.85 -2.61 0.05; Ta 2.02 2.86 0.08"}}, "clean_surface": {"work_function_eV": {"r²SCAN+rVV10": 4.66, "PBEsol": 4.61, "RPBE": 4.35}, "top_layer's_d_band_centre_from_the_Fermi_level_eV": {"r²SCAN+rVV10": {"Ir": -2.01, "Ta": 1.05}}}, "free_atom": {"moment_muB": {"r²SCAN+rVV10": 6.0, "PBEsol": 6.0, "RPBE": 6.0}}, "run_times": ["r²SCAN+rVV10 relaxation of a bulk metal in the DFT code (1 atoms): 12 s on 8 vCPUs (AMD EPYC).", "r²SCAN+rVV10 relaxation of a clean slab (64 atoms): 1,328 s on 16 vCPUs (AMD EPYC).", "search for sites and paths on the learned potential PET-MAD-S v1.6.0 (65 atoms): 211 s on 8 vCPUs (Intel Xeon).", "r²SCAN+rVV10 single points that steer the search in the DFT code, 8 runs (65 atoms): 413 to 2,271 s each on 16 vCPUs (AMD EPYC, Intel Xeon, Intel Xeon 6975P-C).", "search for sites and paths on the learned potential PET-OMAD-S v1.0.0, corrected to the DFT points so far, 4 runs (65 atoms): 150 to 256 s each on 8 vCPUs (AMD EPYC, Intel Xeon).", "r²SCAN+rVV10 points that settle a minimum, and its search for lower states, in the DFT code, 2 runs (65 atoms): 97 to 103 s each on one H100.", "r²SCAN+rVV10 points that settle a saddle, and its search for lower states, in the DFT code, 2 runs (65 atoms): 93 to 107 s each on one H100.", "r²SCAN+rVV10 single point of a clean slab, with the search for lower states, in the DFT code (64 atoms): 1,515 s on 16 vCPUs (AMD EPYC 9R45).", "r²SCAN+rVV10 states of a free atom in the DFT code (1 atoms): 34 s on 8 vCPUs (AMD EPYC).", "r²SCAN+rVV10 single points for the adatom's vibrations in the DFT code, 2 runs (65 atoms): 33 to 69 s each on one H100.", "PBEsol relaxation of a bulk metal in the DFT code (1 atoms): 8 s on 8 vCPUs (AMD EPYC).", "PBEsol relaxation of a clean slab, 2 runs (64 atoms): 73 to 751 s each on 16 vCPUs (Intel Xeon 6975P-C).", "PBEsol single point of a clean slab, with the search for lower states, in the DFT code (64 atoms): 1,216 s on 16 vCPUs (AMD EPYC 9755).", "PBEsol states of a free atom in the DFT code (1 atoms): 10 s on 8 vCPUs (AMD EPYC).", "PBEsol points that settle a minimum, and its search for lower states, in the DFT code (65 atoms): 36 s on one H100.", "PBEsol points that settle a saddle, and its search for lower states, in the DFT code, 2 runs (65 atoms): 51 to 61 s each on one H100.", "RPBE relaxation of a bulk metal in the DFT code (1 atoms): 9 s on 8 vCPUs (AMD EPYC).", "RPBE relaxation of a clean slab, 2 runs (64 atoms): 51 to 983 s each on 16 vCPUs (Intel Xeon, Intel Xeon 6975P-C).", "RPBE single point of a clean slab, with the search for lower states, in the DFT code (64 atoms): 881 s on 16 vCPUs (Intel Xeon).", "RPBE states of a free atom in the DFT code (1 atoms): 9 s on 8 vCPUs (AMD EPYC).", "RPBE points that settle a minimum, and its search for lower states, in the DFT code (65 atoms): 43 s on one H100.", "RPBE points that settle a saddle, and its search for lower states, in the DFT code, 2 runs (65 atoms): 66 to 104 s each on one H100."]}